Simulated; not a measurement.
{"formula": "Nb5PdAu4", "space_group": "P4/mmm", "property": "optical response and colour of a metal", "method": {"name": "r²SCAN", "program": "dft", "known_error": "In our tests on 21 metals, its reflectance near 633 nm missed the measured one by 4 percentage points in the median, but by 19 to 28 in copper, TiN and AuAl₂, and in an earlier test by 38 in VN."}, "notes": ["The spectrum is that of independent particles, without local fields or spin–orbit coupling. The free electrons' damping isn't calculated, but taken as 0.1 eV. The transitions between bands are smeared by 0.1 eV, and their lifetimes, which would smooth peaks and dips, are left out.", "A reflectance is a flat surface's at normal incidence, and the colour is that of its mirror reflection in daylight. They and ε are means over polarisations. The film is free-standing and has that mean ε, and the sunlight is AM1.5G. The sphere is far smaller than the wavelength, and a value for a range is a mean over photon energy.", "r²SCAN puts the filled d bands of Au too high, so any transitions from them begin too low, in a true metal by some tenths of an eV.", "The lowest plasmon is taken as the first energy at which ε₁ rises through zero with an ε₂ under 2, or under 5 if that zero is sharp. The strongest peak of energy loss can lie far higher. Over 8 eV ε₁ often grazes zero, so the plasmon can be many eV wide, and another zero could have counted. Its energy hasn't been tested against measurement."], "structure": {"cell": {"a": 2.854, "c": 20.997}, "sites": [["Nb", "1a", 0, 0, 0], ["Nb", "2g", 0, 0, 0.2019], ["Nb", "2g", 0, 0, 0.4042], ["Pd", "1d", 0.5, 0.5, 0.5], ["Au", "2h", 0.5, 0.5, 0.101], ["Au", "2h", 0.5, 0.5, 0.3027]], "relaxed_in": "r²SCAN", "starting_structure": "a calculated one from the Alexandria database"}, "values": {"unscreened_plasma_energy_of_free_electrons_eV": 6.35, "least_unscreened_plasma_energy_over_polarisations_eV": 4.8, "polarisation_of_plasmon_and_onset": "across c", "lowest_plasmon_eV": 13.06, "interband_onset_eV": null, "reflectance_percent": {"450 nm": 50, "550 nm": 57, "633 nm": 61, "650 nm": 62}, "permittivity_at_633_nm": {"ε1": -9.0, "ε2": 18}, "interband_ε2": {"0.5 eV": 74, "0.75 eV": 50, "1 eV": 37, "1.25 eV": 27, "1.5 eV": 24, "2 eV": 17, "3 eV": 14, "5 eV": 8.4}, "plasmonic_quality_−ε1/ε2_at_633_nm": 0.51, "colour_CIELAB": {"L*": 80, "a*": 1, "b*": 6, "C*": 7}, "sunlight_absorbed_by_an_opaque_piece_percent": 33, "daylight_through_a_10_nm_film_percent": 27, "width_of_hyperbolic_range_eV": 0.0, "absorption_of_a_small_sphere_in_water_um2_per_um3": {"400 to 700 nm": 16, "700 to 1350 nm": 4.5}, "mean_interband_ε2_from_800_to_2500_nm": 40}, "ground_state": {"method": "r²SCAN", "program": "dft", "energy_above_hull_meV_per_atom": 68, "magnetic_order": "none"}, "notes_on_the_results": {"notes": ["The free electrons' plasma energy is 6.35 eV (7.0 across c and 4.8 along c). The plasmon is given for light polarised across c, where the crystal conducts best. That polarisation's ε₁ first rises through zero at 5.94 eV, but with an ε₂ of 7.8 that is too damped to count as a plasmon. The lowest zero that is sharp, or has little loss, is the plasmon at 13.06 eV.", "Up to 8 eV, the mean ε₂ of the transitions between bands has a local peak of 9.8 at 6.5 eV. For light polarised across c, the ε₂ of the transitions between bands is already over 1 at 0.3 eV, the lowest energy that is looked at, so no onset is given. A clear window, in which it stays under 1 just above the plasmon, is looked for only where the plasmon lies under 5 eV.", "At 633 nm, by axis, ε is −13 + 21i across c and −0.27 + 12i along c. Depending on the polarisation, it reflects 69% across c and 45% along c, a contrast of 24 points.", "The absorption of a small sphere of it in water has no strong, clear peak between 0.5 and 5 eV, but rises to 54 μm² per μm³ by 5 eV. The sphere's plasmon needs ε₁ near −3.5 and a small ε₂.", "From 3.98 eV to 5.93 eV, ε₁ is negative for one polarisation and positive for another, and that is the widest of several such stretches. But to count as hyperbolic it has to be larger in size than ε₂ in both, and no such range is 0.05 eV wide. Within that stretch it comes nearest at 5.12 eV, where ε is −2.6 + 8.0i across c and 3.3 + 8.2i along c."]}, "run_times": {"this_property": ["r²SCAN single point with independent-particle optics (10 atoms, 484 k-points, 242-point k-mesh for the optics, 165 bands, k·p interpolation between the k-points): 94 s on 4 vCPUs (AMD EPYC)."]}}